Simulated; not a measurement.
{"step": "CpH* → (Cp)* + H*", "abbreviations": {"CpH": "cyclopentadiene, C5H6", "Cp": "cyclopentadienyl, C5H5"}, "face": "ZrSi₂(021)", "about": "Part of a network of reactions for the thermal atomic layer deposition of ZrSi2 on itself. The slab was cut from the crystal at rev-vdW-DF2's lattice (a = 3.698, b = 14.789, c = 3.674 Å), and is 8.9 Å thick, with its lowest 56% of atoms held and Si outermost. In rev-vdW-DF2 it had the lowest surface energy, by only 2.8%, of 36 endings of 9 low-index faces that aren't polar, each in its smallest cell, at chemical potentials midway between those of the film's equilibria with its two neighbouring solids. In rev-vdW-DF2's tests of this slab with Cl, CO and an adatom, a finer k-mesh than the energies' moved an energy of adsorption by up to 0.02 eV (1.3%), a wider cell (where the site was the same) by 0.03 eV (2.3%), and more held layers by 0.10 eV (7.1%), where the percentages are of those energies' mean size. By rev-vdW-DF2's static energies this ending would take up more Si even at the film's Si-poor limit, so a lone fragment here binds to a face that would probably be partly covered.", "method": "Plane-wave PAW DFT in our DFT code. rev-vdW-DF2 made the structures and vibrations, from starts that learned potentials proposed, and r²SCAN+rVV10, optB88-vdW and RPBE are single points on those structures. optB88-vdW is close kin to rev-vdW-DF2, so their agreement shows little, and RPBE has no dispersion, so it binds large fragments too weakly. A star marks what is adsorbed. Each fragment is alone in its cell on a clean face, where a film that grows is crowded and rough. Energies are electronic, with no zero-point energy unless they say so. The slab is Zr18Si36, with its lowest 30 atoms held, in a cell of 0.92 nm² by 25 Å, with a dipole correction. Its k-mesh is 2×2 shifted for structures and 3×3 for energies, which are extrapolated from a Gaussian smearing of 0.2 eV. Each energy had a search for lower electronic states. rev-vdW-DF2's also tested for a magnet, and the other methods have spin only where it found one. Wavenumbers are with the slab held still, so by the reduced mass the stretch of a bond to one of its atoms is too low, by up to about half where that atom is much the lighter. Reactants and products are each at their lowest found, and apart, from runs that aren't among those timed here. Free molecules and solids were relaxed in rev-vdW-DF2 too, in cells and meshes of their own, and each method has one cutoff for them and the slab. Atoms count as bonded within 1.22 times the sum of their covalent radii plus 0.1 Å, and hollows of different stacking aren't told apart.", "search": "The learned potential PET-MAD began 18 scans and 40 guesses with the bonds half made, and refined the lowest, which it also tried at 24 other places. Another learned potential climbed from 32 copies of the lowest tops. DFT tried 4 of the lowest paths, and a lower one may exist. Moves between sites and conformers are taken to be faster than the step. One calculator jumped between all these structures, which is the likely cause of any warning on its trajectory's energy.", "known_errors": ["Against 15 barriers of small molecules on Ru, Rh, Ir and NiAl, derived from measurements (three are those of functionals that match molecular beams, one of them RPBE), the mean absolute error was 0.41 eV (46% of the mean size) in rev-vdW-DF2, 0.50 (55%) in r²SCAN+rVV10, 0.35 (39%) in optB88-vdW and 0.16 (18%) in RPBE. On average rev-vdW-DF2 put the 7 from the gas 0.56 eV (77%) too low, the 5 splittings on the surface 0.29 eV (31%) too low and the 3 recombinations 0.28 eV (22%) too high. In rev-vdW-DF2, 29 differences between them of over 0.2 eV (0.87 on average) were 58% off, and 86% had the right sign. So rev-vdW-DF2 missed our pass mark (0.2 eV and 25%, with differences under 50% off and 85% right in sign). RPBE met it. Trends between faces are barely tested. No measured case had a halogen, a precursor or a large ligand, or was on Mo or a silicide.", "A random 162 steps were searched again on PET-MAD alone, about three times as hard and from another seed. In rev-vdW-DF2 its top was over 0.1 eV lower (about 14% of a typical barrier) in 24, and that much higher in 11. Only 10 of the lower ones were converged saddles that lead to the products, and those were at most 0.5 eV lower.", "As a test of the program alone, VASP made r²SCAN+rVV10 single points on the same structures for 1099 steps of smaller fragments without spin. Its barriers differed from our DFT code's by a mean 0.004 eV (0.6% of their mean size), and by at most 0.03."], "outcome": "The top is a saddle that was converged on DFT's forces, with a negative curvature along its mode. DFT relaxations from its two sides gave the structures before and after it. Those could stop at 0.05 eV/Å, so either may be a shelf and no true minimum.", "top_above_the_reactants_eV": {"rev-vdW-DF2": 1.01, "r²SCAN+rVV10": 1.12, "optB88-vdW": 1.03, "RPBE": 0.91, "range": "0.21 eV, 21% of their mean size (0.11 eV without RPBE)"}, "top_above_the_free_molecule_eV": {"rev-vdW-DF2": -0.48, "r²SCAN+rVV10": -0.6, "optB88-vdW": -0.41, "RPBE": 0.64, "range": "1.24 eV, 233% of their mean size (0.19 eV without RPBE)", "signs": "differ, but only by RPBE's"}, "reaction_energy_eV": {"rev-vdW-DF2": -0.04, "r²SCAN+rVV10": 0.0, "optB88-vdW": -0.07, "RPBE": -0.11, "range": "0.11 eV, of values near zero (0.07 eV without RPBE)", "signs": "too near zero to tell"}, "rates": {"about": "By transition-state theory, at kT/h over the highest in free energy of the top and the two sides, with no tunnelling, diffusion or count of equivalent paths. Where two fragments meet, a constant is per site, and is to be multiplied by both coverages. The adsorbate's atoms vibrate harmonically on a rigid slab, with imaginary modes and those under 50 cm⁻¹ raised to that, which understates the entropy of what is loosely bound.", "°C": [200, 300, 400], "forward": {"rev-vdW-DF2_zero_point_change_to_the_top_eV": -0.18, "rev-vdW-DF2_prefactor_over_the_top_at_300_°C_per_s": "2.8e+13", "log10_rate_constant_per_s": {"rev-vdW-DF2": [4.5, 6.2, 7.3], "r²SCAN+rVV10": [3.3, 5.2, 6.5], "optB88-vdW": [4.3, 6.0, 7.2], "RPBE": [5.6, 7.1, 8.1], "range": [2.3, 1.9, 1.6], "range_without_RPBE": [1.2, 1.0, 0.8]}}, "backward": {"rev-vdW-DF2_zero_point_change_to_the_top_eV": -0.07, "rev-vdW-DF2_prefactor_over_the_top_at_300_°C_per_s": "4.7e+12", "log10_rate_constant_per_s": {"rev-vdW-DF2": [2.3, 4.1, 5.4], "r²SCAN+rVV10": [1.5, 3.5, 4.9], "optB88-vdW": [1.7, 3.7, 5.0], "RPBE": [2.6, 4.4, 5.6], "range": [1.1, 0.9, 0.7], "range_without_RPBE": [0.8, 0.6, 0.5]}}, "from_the_gas": {"about": "Of an ideal gas that is trapped at every collision, and then either leaves or takes this step, on 15 sites a nm².", "collisions_per_site_and_s_at_10_Pa": [9900.0, 9000.0, 8300.0], "log10_chance_per_collision": {"rev-vdW-DF2": [0.0, -0.1, -0.3], "r²SCAN+rVV10": [0.0, 0.0, 0.0], "optB88-vdW": [0.0, -0.2, -0.5], "RPBE": [-10.2, -9.1, -8.3], "range": [10.2, 9.1, 8.3], "range_without_RPBE": [0.0, 0.2, 0.5]}}}, "in_rev-vdW-DF2": {"apart": {"CpH*": "C to 1 Si (×2)", "(Cp)*": "C to 1 Si; C to 1 Zr", "H*": "H to 1 Si and 1 Zr"}, "along_the_path": {"before": {"eV_against_the_top_on_the_structures_mesh": -0.35, "parting_C7–H9_Å": 1.1, "bonded": "C to 1 Zr (×2); C to 1 Si"}, "top": {"eV_against_the_top_on_the_structures_mesh": 0.0, "parting_C7–H9_Å": 1.41, "bonded": "C to 1 Zr; H to 1 Si; C to 1 Si"}, "after": {"eV_against_the_top_on_the_structures_mesh": -1.0, "parting_C7–H9_Å": 3.04, "bonded": "C to 1 Zr; H to 1 Si and 1 Zr; C to 1 Si"}}, "at_the_top": {"bonds_to_the_slab_Å": {"C1–Zr(s)": [2.77], "H9–Si(s)": [1.8], "C10–Si(s)": [1.97]}, "own_bonds_Å": {"C1–C3": 1.4, "C3–C5": 1.41, "C5–C7": 1.42, "C1–C10": 1.49, "C7–C10": 1.51}, "bader_charge_e": -0.75, "bader_charges_e": {"C1": -0.2, "C3": -0.09, "C5": -0.03, "C7": -0.06, "C10": -0.54}, "work_function_eV": {"clean": 4.95, "with_it": 4.12}, "d_band_centre_of_the_bonded_atoms_when_clean_eV": 1.3, "largest_move_of_a_slab_atom_Å": 0.25, "wavenumbers_cm-1": "1040i 79 102 136 150 215 319 521 576 695 719 765 804 855 873 883 915 933 977 1044 1057 1063 1199 1235 1257 1338 1391 1421 2977 3039 3086 3105 3123", "structure_Å": "C1 0.00 0.00 1.41; H2 0.53 0.94 1.26; C3 -1.28 -0.16 1.96; H4 -1.99 0.65 2.15; C5 -1.46 -1.50 2.34; H6 -2.37 -1.90 2.79; C7 -0.35 -2.29 1.94; H8 0.00 -3.14 2.54; H9 -0.85 -3.17 0.95; C10 0.68 -1.33 1.39; H11 1.66 -1.39 1.88; Zr(s) -1.33 0.28 -1.00; Si(s) -1.08 -4.25 -0.46; Si(s) 1.00 -1.34 -0.55"}}, "notes": ["No barrier was sought between the gas and its adsorbed state."], "run_times": ["a search for a fragment's poses with the learned potential PET-MAD (65 atoms): 356 s on 16 vCPUs (Intel Xeon).", "a search for a step's saddles with the learned potential PET-MAD (65 atoms): 761 s on 16 vCPUs (Intel Xeon).", "rev-vdW-DF2 search for a saddle and its ends in our DFT code, with the learned potential PET-MAD choosing the steps, 2 runs (65 atoms): 585 to 807 s each on 16 vCPUs (Intel Xeon).", "rev-vdW-DF2 relaxation of a slab in our DFT code (54 atoms): 18 s on 16 vCPUs (AMD EPYC).", "rev-vdW-DF2 single point on a slab in our DFT code, with a search for lower electronic states, 3 runs (54 to 65 atoms): 11 to 170 s each on 16 vCPUs (AMD EPYC).", "r²SCAN+rVV10 single point on a slab in our DFT code, with a search for lower electronic states, 2 runs (54 to 65 atoms): 105 to 149 s each on 16 vCPUs (Intel Xeon).", "optB88-vdW single point on a slab in our DFT code, with a search for lower electronic states, 2 runs (54 to 65 atoms): 50 to 54 s each on 16 vCPUs (Intel Xeon).", "RPBE single point on a slab in our DFT code, with a search for lower electronic states, 2 runs (54 to 65 atoms): 14 to 16 s each on 16 vCPUs (AMD EPYC).", "searches for saddles and their ends with a learned potential, and not DFT (65 atoms): 11 s on one shared H100.", "rev-vdW-DF2 force constants of an adsorbate by finite differences in our DFT code, 2 runs (65 atoms): 245 to 363 s each on 16 vCPUs (AMD EPYC, Intel Xeon)."]}